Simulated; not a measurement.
{"material": "amorphous Al₀.₆Be₀.₄O₁.₁₁N₀.₁₂ on 4H-SiC", "family": "amorphous insulators on GaN and silicon carbide", "design": {"channel": "4H-SiC", "host": "Al", "guest": "Be", "share": 0.4, "nitrogen": 0.1}, "what": "one periodic stack of amorphous Al₀.₆Be₀.₄O₁.₁₁N₀.₁₂ and 4H-SiC(0001), with two interfaces", "formula": "Al34Be23C120H24N8O74Si120", "method": "Quenched from the melt with the learned potential PET-MAD, and partly relaxed in r²SCAN with the channel's inner planes held. The barriers use this stack's line-up, HSE06 edges for the channel, and dielectric-dependent PBE0 edges for the vibrating glass. The channel is two mirrored halves, whose backs are capped with hydrogen and face each other across a gap.", "check_against_measurements": {"summary": "Barriers for holes were compared with 18 photoemission values from three groups, mostly of simple oxides on GaN. A change of insulator within one group's values was 0.63 eV off, against 1.03 eV for predicting no change, but among the metal oxides alone it was hardly better than predicting no change. Barriers for electrons failed the same check (1.6 eV off, no better than no change), and oxynitrides, the interface's own dipole and the other properties are unchecked.", "properties": {"barrier for holes": {"bar": "missed, with an error in a change of 0.63 eV, where 0.5 was allowed and predicting no change gives 1.03", "least_change_taken_as_resolved": "0.65 eV"}}, "failed": {"barrier for electrons": "an error in a change of 1.63 eV, against a bar of 0.50 and 1.60 for predicting no change"}}, "known_limit": "Against 12 measured cases on GaN and SiC, ten of this method's conduction edges were within about 0.8 eV, as often high as low. MgO's was about 3 eV too low, and that of an oxide of Al and Ti 1.5 eV too high. So a change in the barrier for electrons between insulators was no better than predicting none.", "caveats": ["By our own rule, a cell is partly crystallised if its cations' strongest Bragg peak is over half a perfect crystal's. Glassy ones have 0.15 to 0.4 of it, and some lie between.", "The hybrid's gaps of these glasses can miss those of real films by about 2 eV either way. Silica's is 9.9 eV against a measured 8.9 (Afanas'ev and Stesmans, 2000), and MgO's barriers on GaN are 2.3 eV for holes and 0.1 for electrons, against a measured 1.2 and 2.8 (Supardan and colleagues, 2019)."], "against_photoemission": "This very pair wasn't compared. In the check's Al₂O₃ on 4H-SiC, the insulator's conduction edge over the channel's valence edge is 0.82 eV below one group's measured value, and the barrier for holes is 0.71 eV above one group's measured value. Nitrogen moves the valence edge, and this design may miss by another amount.", "quench_ps": 13.8, "partly_crystallised": false, "strongest_bragg_peak_of_the_cations": 0.204, "barriers_ev": {"electrons": 0.547, "holes": 3.172}, "r2scan_gap_at_one_k_point_ev": 1.697, "largest_force_left_ev_angstrom": 0.092, "structure_from_learned_potential": {"lattice_angstrom": [[9.228, 5.328, 0.0], [-9.228, 5.328, 0.0], [0.0, 0.0, 45.399]], "sites_fractional": [["Si", 0.9985, 0.5046, 0.6023], ["Si", 0.1661, 0.837, 0.6035], ["Si", 0.002, 0.0075, 0.6045], ["Si", 0.1642, 0.341, 0.603], ["Si", 0.3339, 0.6686, 0.6042], ["Si", 0.335, 0.1748, 0.6067], ["Si", 0.5011, 0.506, 0.6033], ["Si", 0.6703, 0.8366, 0.6042], ["Si", 0.497, 0.001, 0.6061], ["Si", 0.6653, 0.3337, 0.6048], ["Si", 0.8345, 0.6729, 0.6017], ["Si", 0.8296, 0.1665, 0.6029], ["C", 0.167, 0.6696, 0.59], ["C", 0.3315, 0.004, 0.591], ["C", 0.1676, 0.1729, 0.5904], ["C", 0.3331, 0.504, 0.5897], ["C", 0.5009, 0.8346, 0.5909], ["C", 0.502, 0.3373, 0.5909], ["C", 0.6683, 0.6703, 0.589], ["C", 0.8349, 0.0033, 0.5897], ["C", 0.6628, 0.1671, 0.5901], ["C", 0.8316, 0.5028, 0.5899], ["C", 0.002, 0.8395, 0.5898], ["C", 0.9969, 0.3378, 0.5893], ["Si", 0.1671, 0.6672, 0.5481], ["Si", 0.333, 0.0011, 0.5491], ["Si", 0.167, 0.1675, 0.5488], ["Si", 0.3334, 0.5008, 0.5482], ["Si", 0.5003, 0.8336, 0.549], ["Si", 0.5002, 0.3334, 0.5489], ["Si", 0.6668, 0.6672, 0.5479], ["Si", 0.8336, 0.0005, 0.5483], ["Si", 0.6651, 0.1662, 0.5486], ["Si", 0.8324, 0.4998, 0.548], ["Si", 0.0009, 0.8352, 0.5481], ["Si", 0.9994, 0.334, 0.5479], ["C", 0.1667, 0.5, 0.5344], ["C", 0.3333, 0.8333, 0.5344], ["C", 0.1667, 1.0, 0.5344], ["C", 0.3333, 0.3333, 0.5344], ["C", 0.5, 0.6667, 0.5344], ["C", 0.5, 0.1667, 0.5344], ["C", 0.6667, 0.5, 0.5344], ["C", 0.8333, 0.8333, 0.5344], ["C", 0.6667, 1.0, 0.5344], ["C", 0.8333, 0.3333, 0.5344], ["C", 0.0, 0.6667, 0.5344], ["C", 0.0, 0.1667, 0.5344], ["Si", 0.1667, 0.5, 0.4927], ["Si", 0.3333, 0.8333, 0.4927], ["Si", 0.1667, 1.0, 0.4927], ["Si", 0.3333, 0.3333, 0.4927], ["Si", 0.5, 0.6667, 0.4927], ["Si", 0.5, 0.1667, 0.4927], ["Si", 0.6667, 0.5, 0.4927], ["Si", 0.8333, 0.8333, 0.4927], ["Si", 0.6667, 1.0, 0.4927], ["Si", 0.8333, 0.3333, 0.4927], ["Si", 0.0, 0.6667, 0.4927], ["Si", 0.0, 0.1667, 0.4927], ["C", 0.1667, 0.6667, 0.4788], ["C", 0.3333, 0.0, 0.4788], ["C", 0.1667, 0.1667, 0.4788], ["C", 0.3333, 0.5, 0.4788], ["C", 0.5, 0.8333, 0.4788], ["C", 0.5, 0.3333, 0.4788], ["C", 0.6667, 0.6667, 0.4788], ["C", 0.8333, 0.0, 0.4788], ["C", 0.6667, 0.1667, 0.4788], ["C", 0.8333, 0.5, 0.4788], ["C", 0.0, 0.8333, 0.4788], ["C", 0.0, 0.3333, 0.4788], ["Si", 0.1667, 0.6667, 0.4372], ["Si", 0.3333, 0.0, 0.4372], ["Si", 0.1667, 0.1667, 0.4372], ["Si", 0.3333, 0.5, 0.4372], ["Si", 0.5, 0.8333, 0.4372], ["Si", 0.5, 0.3333, 0.4372], ["Si", 0.6667, 0.6667, 0.4372], ["Si", 0.8333, 0.0, 0.4372], ["Si", 0.6667, 0.1667, 0.4372], ["Si", 0.8333, 0.5, 0.4372], ["Si", 0.0, 0.8333, 0.4372], ["Si", 0.0, 0.3333, 0.4372], ["C", 1.0, 0.5, 0.4235], ["C", 0.1667, 0.8333, 0.4235], ["C", 0.0, 0.0, 0.4235], ["C", 0.1667, 0.3333, 0.4235], ["C", 0.3333, 0.6667, 0.4235], ["C", 0.3333, 0.1667, 0.4235], ["C", 0.5, 0.5, 0.4235], ["C", 0.6667, 0.8333, 0.4235], ["C", 0.5, 1.0, 0.4235], ["C", 0.6667, 0.3333, 0.4235], ["C", 0.8333, 0.6667, 0.4235], ["C", 0.8333, 0.1667, 0.4235], ["Si", 1.0, 0.5, 0.3818], ["Si", 0.1667, 0.8333, 0.3818], ["Si", 0.0, 0.0, 0.3818], ["Si", 0.1667, 0.3333, 0.3818], ["Si", 0.3333, 0.6667, 0.3818], ["Si", 0.3333, 0.1667, 0.3818], ["Si", 0.5, 0.5, 0.3818], ["Si", 0.6667, 0.8333, 0.3818], ["Si", 0.5, 1.0, 0.3818], ["Si", 0.6667, 0.3333, 0.3818], ["Si", 0.8333, 0.6667, 0.3818], ["Si", 0.8333, 0.1667, 0.3818], ["C", 0.1667, 0.6667, 0.3679], ["C", 0.3333, 0.0, 0.3679], ["C", 0.1667, 0.1667, 0.3679], ["C", 0.3333, 0.5, 0.3679], ["C", 0.5, 0.8333, 0.3679], ["C", 0.5, 0.3333, 0.3679], ["C", 0.6667, 0.6667, 0.3679], ["C", 0.8333, 0.0, 0.3679], ["C", 0.6667, 0.1667, 0.3679], ["C", 0.8333, 0.5, 0.3679], ["C", 0.0, 0.8333, 0.3679], ["C", 0.0, 0.3333, 0.3679], ["H", 0.1667, 0.6667, 0.3443], ["H", 0.3333, 0.0, 0.3443], ["H", 0.1667, 0.1667, 0.3443], ["H", 0.3333, 0.5, 0.3443], ["H", 0.5, 0.8333, 0.3443], ["H", 0.5, 0.3333, 0.3443], ["H", 0.6667, 0.6667, 0.3443], ["H", 0.8333, 0.0, 0.3443], ["H", 0.6667, 0.1667, 0.3443], ["H", 0.8333, 0.5, 0.3443], ["H", 0.0, 0.8333, 0.3443], ["H", 0.0, 0.3333, 0.3443], ["Si", 0.9933, 0.4952, 0.0003], ["Si", 0.1662, 0.8353, 0.003], ["Si", 0.0023, 0.0019, 0.0025], ["Si", 0.1665, 0.3394, 0.9989], ["Si", 0.3324, 0.6674, 0.0005], ["Si", 0.3319, 0.1705, 0.001], ["Si", 0.503, 0.5016, 0.9986], ["Si", 0.678, 0.8325, 0.9995], ["Si", 0.4976, 0.0002, 0.9989], ["Si", 0.6619, 0.3306, 0.0002], ["Si", 0.8406, 0.6632, 0.998], ["Si", 0.8303, 0.1611, 0.0007], ["C", 0.1634, 0.6642, 0.0142], ["C", 0.3345, 0.0028, 0.0144], ["C", 0.1669, 0.1714, 0.0142], ["C", 0.3352, 0.5024, 0.0132], ["C", 0.5043, 0.8344, 0.0116], ["C", 0.4986, 0.3337, 0.014], ["C", 0.6716, 0.6648, 0.0131], ["C", 0.8352, 0.999, 0.0152], ["C", 0.6638, 0.1645, 0.0132], ["C", 0.8302, 0.4956, 0.0139], ["C", 0.9993, 0.8329, 0.0145], ["C", 0.9973, 0.3316, 0.0136], ["Si", 0.1657, 0.6656, 0.0558], ["Si", 0.3342, 0.001, 0.0558], ["Si", 0.1669, 0.1681, 0.0557], ["Si", 0.3339, 0.5005, 0.0551], ["Si", 0.5012, 0.8336, 0.0547], ["Si", 0.4999, 0.3337, 0.0555], ["Si", 0.6677, 0.6663, 0.0548], ["Si", 0.8334, 0.9995, 0.0561], ["Si", 0.6658, 0.1661, 0.0553], ["Si", 0.8325, 0.4994, 0.0555], ["Si", 0.999, 0.8327, 0.0559], ["Si", 0.9996, 0.3331, 0.0553], ["C", 0.1667, 0.5, 0.0692], ["C", 0.3333, 0.8333, 0.0692], ["C", 0.1667, 1.0, 0.0692], ["C", 0.3333, 0.3333, 0.0692], ["C", 0.5, 0.6667, 0.0692], ["C", 0.5, 0.1667, 0.0692], ["C", 0.6667, 0.5, 0.0692], ["C", 0.8333, 0.8333, 0.0692], ["C", 0.6667, 1.0, 0.0692], ["C", 0.8333, 0.3333, 0.0692], ["C", 0.0, 0.6667, 0.0692], ["C", 0.0, 0.1667, 0.0692], ["Si", 0.1667, 0.5, 0.1109], ["Si", 0.3333, 0.8333, 0.1109], ["Si", 0.1667, 1.0, 0.1109], ["Si", 0.3333, 0.3333, 0.1109], ["Si", 0.5, 0.6667, 0.1109], ["Si", 0.5, 0.1667, 0.1109], ["Si", 0.6667, 0.5, 0.1109], ["Si", 0.8333, 0.8333, 0.1109], ["Si", 0.6667, 1.0, 0.1109], ["Si", 0.8333, 0.3333, 0.1109], ["Si", 0.0, 0.6667, 0.1109], ["Si", 0.0, 0.1667, 0.1109], ["C", 0.1667, 0.6667, 0.1248], ["C", 0.3333, 0.0, 0.1248], ["C", 0.1667, 0.1667, 0.1248], ["C", 0.3333, 0.5, 0.1248], ["C", 0.5, 0.8333, 0.1248], ["C", 0.5, 0.3333, 0.1248], ["C", 0.6667, 0.6667, 0.1248], ["C", 0.8333, 0.0, 0.1248], ["C", 0.6667, 0.1667, 0.1248], ["C", 0.8333, 0.5, 0.1248], ["C", 0.0, 0.8333, 0.1248], ["C", 0.0, 0.3333, 0.1248], ["Si", 0.1667, 0.6667, 0.1664], ["Si", 0.3333, 0.0, 0.1664], ["Si", 0.1667, 0.1667, 0.1664], ["Si", 0.3333, 0.5, 0.1664], ["Si", 0.5, 0.8333, 0.1664], ["Si", 0.5, 0.3333, 0.1664], ["Si", 0.6667, 0.6667, 0.1664], ["Si", 0.8333, 0.0, 0.1664], ["Si", 0.6667, 0.1667, 0.1664], ["Si", 0.8333, 0.5, 0.1664], ["Si", 0.0, 0.8333, 0.1664], ["Si", 0.0, 0.3333, 0.1664], ["C", 1.0, 0.5, 0.1801], ["C", 0.1667, 0.8333, 0.1801], ["C", 0.0, 0.0, 0.1801], ["C", 0.1667, 0.3333, 0.1801], ["C", 0.3333, 0.6667, 0.1801], ["C", 0.3333, 0.1667, 0.1801], ["C", 0.5, 0.5, 0.1801], ["C", 0.6667, 0.8333, 0.1801], ["C", 0.5, 1.0, 0.1801], ["C", 0.6667, 0.3333, 0.1801], ["C", 0.8333, 0.6667, 0.1801], ["C", 0.8333, 0.1667, 0.1801], ["Si", 1.0, 0.5, 0.2218], ["Si", 0.1667, 0.8333, 0.2218], ["Si", 0.0, 0.0, 0.2218], ["Si", 0.1667, 0.3333, 0.2218], ["Si", 0.3333, 0.6667, 0.2218], ["Si", 0.3333, 0.1667, 0.2218], ["Si", 0.5, 0.5, 0.2218], ["Si", 0.6667, 0.8333, 0.2218], ["Si", 0.5, 1.0, 0.2218], ["Si", 0.6667, 0.3333, 0.2218], ["Si", 0.8333, 0.6667, 0.2218], ["Si", 0.8333, 0.1667, 0.2218], ["C", 0.1667, 0.6667, 0.2357], ["C", 0.3333, 0.0, 0.2357], ["C", 0.1667, 0.1667, 0.2357], ["C", 0.3333, 0.5, 0.2357], ["C", 0.5, 0.8333, 0.2357], ["C", 0.5, 0.3333, 0.2357], ["C", 0.6667, 0.6667, 0.2357], ["C", 0.8333, 0.0, 0.2357], ["C", 0.6667, 0.1667, 0.2357], ["C", 0.8333, 0.5, 0.2357], ["C", 0.0, 0.8333, 0.2357], ["C", 0.0, 0.3333, 0.2357], ["H", 0.1667, 0.6667, 0.2593], ["H", 0.3333, 0.0, 0.2593], ["H", 0.1667, 0.1667, 0.2593], ["H", 0.3333, 0.5, 0.2593], ["H", 0.5, 0.8333, 0.2593], ["H", 0.5, 0.3333, 0.2593], ["H", 0.6667, 0.6667, 0.2593], ["H", 0.8333, 0.0, 0.2593], ["H", 0.6667, 0.1667, 0.2593], ["H", 0.8333, 0.5, 0.2593], ["H", 0.0, 0.8333, 0.2593], ["H", 0.0, 0.3333, 0.2593], ["Be", 0.0219, 0.6624, 0.7707], ["Be", 0.7379, 0.6152, 0.8221], ["O", 0.8605, 0.7573, 0.911], ["O", 0.6954, 0.834, 0.6393], ["O", 0.0662, 0.1772, 0.8316], ["O", 0.8571, 0.2995, 0.7896], ["Al", 0.1974, 0.5395, 0.7383], ["Al", 0.3342, 0.1206, 0.7215], ["O", 0.1088, 0.3578, 0.7535], ["Al", 0.095, 0.9433, 0.7493], ["N", 0.368, 0.1849, 0.819], ["O", 0.3076, 0.9534, 0.869], ["O", 0.6073, 0.2919, 0.7581], ["O", 0.1811, 0.5154, 0.6997], ["O", 0.4487, 0.1706, 0.9161], ["O", 0.8674, 0.5342, 0.768], ["O", 0.5353, 0.4019, 0.6861], ["O", 0.8886, 0.0285, 0.7076], ["O", 0.82, 0.1809, 0.7434], ["O", 0.0342, 0.589, 0.8101], ["O", 0.1257, 0.112, 0.7709], ["O", 0.0826, 0.4278, 0.9148], ["O", 0.9226, 0.9309, 0.8657], ["Al", 0.814, 0.141, 0.7055], ["Be", 0.4396, 0.529, 0.9319], ["O", 0.9046, 0.8294, 0.7363], ["Al", 0.283, 0.0648, 0.8956], ["O", 0.3399, 0.8171, 0.6869], ["Be", 0.3522, 0.5404, 0.7859], ["Al", 0.2365, 0.2925, 0.7569], ["O", 0.7511, 0.2459, 0.9209], ["Be", 0.1587, 0.3147, 0.9305], ["O", 0.3675, 0.2965, 0.7332], ["O", 0.6287, 0.4907, 0.8032], ["Be", 0.5213, 0.4054, 0.7194], ["O", 0.1109, 0.9642, 0.8264], ["O", 0.5614, 0.6734, 0.9189], ["Al", 0.3332, 0.5893, 0.8501], ["O", 0.0017, 0.1672, 0.9218], ["O", 0.4729, 0.99, 0.9621], ["Al", 0.1493, 0.5647, 0.942], ["Al", 0.2996, 0.0007, 0.8309], ["N", 0.333, 0.1965, 0.6438], ["Al", 0.1839, 0.1458, 0.8084], ["O", 0.7662, 0.9471, 0.9096], ["O", 0.6504, 0.3228, 0.9638], ["Be", 0.6025, 0.9575, 0.7375], ["Al", 0.6822, 0.4738, 0.766], ["O", 0.3174, 0.6718, 0.6409], ["Al", 0.8381, 0.3299, 0.6539], ["O", 0.468, 0.6274, 0.695], ["Be", 0.0464, 0.2875, 0.8498], ["Al", 0.4526, 0.3761, 0.8177], ["O", 0.9107, 0.3085, 0.6876], ["Al", 0.6964, 0.662, 0.9435], ["O", 0.0138, 0.0116, 0.9656], ["Al", 0.7873, 0.586, 0.8912], ["N", 0.8595, 0.6557, 0.9601], ["Be", 0.811, 0.8966, 0.7277], ["O", 0.7604, 0.6306, 0.8564], ["Al", 0.9896, 0.6684, 0.6579], ["O", 0.3757, 0.5868, 0.7526], ["Be", 0.3048, 0.8293, 0.9503], ["O", 0.3276, 0.6211, 0.8112], ["Al", 0.4672, 0.3299, 0.9375], ["Be", 0.4628, 0.254, 0.6678], ["O", 0.2141, 0.1533, 0.8739], ["O", 0.8304, 0.1782, 0.6384], ["O", 0.3229, 0.888, 0.8047], ["N", 0.3314, 0.3732, 0.9165], ["Al", 0.8226, 0.6718, 0.7136], ["O", 0.723, 0.8382, 0.9638], ["Al", 0.314, 0.8012, 0.8864], ["Al", 0.0406, 0.7793, 0.9344], ["O", 0.8166, 0.1309, 0.9656], ["N", 0.641, 0.5587, 0.7354], ["O", 0.84, 0.774, 0.8135], ["Al", 0.2165, 0.6955, 0.8006], ["Be", 0.9975, 0.8423, 0.8052], ["O", 0.1275, 0.2393, 0.6886], ["Al", 0.3308, 0.6512, 0.6792], ["O", 0.3115, 0.6786, 0.9641], ["O", 0.9831, 0.4904, 0.9631], ["Be", 0.9455, 0.2792, 0.7637], ["O", 0.8548, 0.6935, 0.6386], ["Al", 0.3037, 0.3467, 0.8768], ["O", 0.1652, 0.6526, 0.7612], ["Al", 0.1662, 0.1929, 0.6528], ["Be", 0.3901, 0.972, 0.7729], ["Be", 0.1674, 0.0556, 0.9508], ["O", 0.4987, 0.9364, 0.9087], ["O", 0.0587, 0.817, 0.7777], ["O", 0.1932, 0.6499, 0.8622], ["Be", 0.865, 0.892, 0.8961], ["O", 0.6813, 0.3337, 0.6416], ["Be", 0.05, 0.0918, 0.703], ["Al", 0.4855, 0.0003, 0.681], ["O", 0.3184, 0.1761, 0.9644], ["Al", 0.7985, 0.436, 0.9379], ["O", 0.6527, 0.8433, 0.7392], ["O", 0.0126, 0.0187, 0.6411], ["O", 0.45, 0.7439, 0.8724], ["Al", 0.5643, 0.1028, 0.9288], ["N", 0.1957, 0.7372, 0.9211], ["O", 0.156, 0.8067, 0.6408], ["O", 0.5047, 0.5297, 0.6382], ["Al", 0.5411, 0.6585, 0.7318], ["O", 0.1751, 0.8484, 0.967], ["N", 0.4704, 0.9787, 0.6423], ["Be", 0.0679, 0.0558, 0.8535], ["O", 0.1665, 0.3648, 0.9636], ["O", 0.6254, 0.0274, 0.7053], ["O", 0.1434, 0.9722, 0.9219], ["Al", 0.6917, 0.1965, 0.7663], ["Al", 0.8641, 0.0205, 0.9453], ["O", 0.2978, 0.0005, 0.7511], ["O", 0.9801, 0.5065, 0.6404], ["O", 0.3267, 0.3849, 0.7907], ["Al", 0.5775, 0.8273, 0.902], ["Al", 0.0505, 0.4996, 0.8805], ["O", 0.9312, 0.3051, 0.8687], ["O", 0.1901, 0.4151, 0.8629], ["Be", 0.8009, 0.8001, 0.6542], ["O", 0.1455, 0.0341, 0.7142], ["N", 0.5178, 0.5039, 0.9614], ["O", 0.1534, 0.3426, 0.639], ["Be", 0.8494, 0.797, 0.847], ["O", 0.5497, 0.0108, 0.7648], ["O", 0.4464, 0.1351, 0.6929], ["O", 0.9445, 0.6388, 0.6945], ["Al", 0.9094, 0.251, 0.9065], ["Be", 0.9136, 0.4628, 0.7934], ["O", 0.6607, 0.4704, 0.9179], ["O", 0.4314, 0.4674, 0.8491], ["Be", 0.3172, 0.8312, 0.6505], ["Al", 0.5707, 0.5711, 0.6727], ["O", 0.7421, 0.7202, 0.6846], ["Be", 0.0825, 0.3573, 0.6849], ["O", 0.9123, 0.5285, 0.8999]]}, "structure_after_r2scan": {"lattice_angstrom": [[9.228, 5.328, 0.0], [-9.228, 5.328, 0.0], [0.0, 0.0, 45.399]], "sites_fractional": [["Si", 0.999, 0.5027, 0.6019], ["Si", 0.1662, 0.8349, 0.6032], ["Si", 0.0019, 0.0053, 0.6041], ["Si", 0.1642, 0.3393, 0.6031], ["Si", 0.3342, 0.667, 0.6038], ["Si", 0.3358, 0.1729, 0.6064], ["Si", 0.5013, 0.5046, 0.6031], ["Si", 0.671, 0.8351, 0.6041], ["Si", 0.4971, 0.9989, 0.6059], ["Si", 0.6662, 0.3323, 0.6045], ["Si", 0.8347, 0.6712, 0.6015], ["Si", 0.83, 0.1651, 0.6025], ["C", 0.1674, 0.6681, 0.5898], ["C", 0.3318, 0.0024, 0.5909], ["C", 0.1678, 0.1717, 0.5903], ["C", 0.3328, 0.5021, 0.5898], ["C", 0.5015, 0.8333, 0.5908], ["C", 0.5026, 0.3364, 0.5908], ["C", 0.6683, 0.6686, 0.5889], ["C", 0.8349, 0.002, 0.5896], ["C", 0.6632, 0.1656, 0.5899], ["C", 0.8323, 0.5018, 0.5898], ["C", 0.0021, 0.8378, 0.5897], ["C", 0.9976, 0.3361, 0.5893], ["Si", 0.1671, 0.6669, 0.548], ["Si", 0.3329, 0.0007, 0.549], ["Si", 0.167, 0.1673, 0.5487], ["Si", 0.3333, 0.5005, 0.5482], ["Si", 0.5005, 0.8333, 0.5489], ["Si", 0.5005, 0.3333, 0.5488], ["Si", 0.6669, 0.6669, 0.5479], ["Si", 0.8336, 0.0002, 0.5483], ["Si", 0.665, 0.1658, 0.5486], ["Si", 0.8323, 0.4996, 0.548], ["Si", 0.001, 0.835, 0.548], ["Si", 0.9995, 0.3338, 0.5479], ["C", 0.1667, 0.5, 0.5344], ["C", 0.3333, 0.8333, 0.5344], ["C", 0.1667, 1.0, 0.5344], ["C", 0.3333, 0.3333, 0.5344], ["C", 0.5, 0.6667, 0.5344], ["C", 0.5, 0.1667, 0.5344], ["C", 0.6667, 0.5, 0.5344], ["C", 0.8333, 0.8333, 0.5344], ["C", 0.6667, 1.0, 0.5344], ["C", 0.8333, 0.3333, 0.5344], ["C", 0.0, 0.6667, 0.5344], ["C", 0.0, 0.1667, 0.5344], ["Si", 0.1667, 0.5, 0.4927], ["Si", 0.3333, 0.8333, 0.4927], ["Si", 0.1667, 1.0, 0.4927], ["Si", 0.3333, 0.3333, 0.4927], ["Si", 0.5, 0.6667, 0.4927], ["Si", 0.5, 0.1667, 0.4927], ["Si", 0.6667, 0.5, 0.4927], ["Si", 0.8333, 0.8333, 0.4927], ["Si", 0.6667, 1.0, 0.4927], ["Si", 0.8333, 0.3333, 0.4927], ["Si", 0.0, 0.6667, 0.4927], ["Si", 0.0, 0.1667, 0.4927], ["C", 0.1667, 0.6667, 0.4788], ["C", 0.3333, 0.0, 0.4788], ["C", 0.1667, 0.1667, 0.4788], ["C", 0.3333, 0.5, 0.4788], ["C", 0.5, 0.8333, 0.4788], ["C", 0.5, 0.3333, 0.4788], ["C", 0.6667, 0.6667, 0.4788], ["C", 0.8333, 0.0, 0.4788], ["C", 0.6667, 0.1667, 0.4788], ["C", 0.8333, 0.5, 0.4788], ["C", 0.0, 0.8333, 0.4788], ["C", 0.0, 0.3333, 0.4788], ["Si", 0.1667, 0.6667, 0.4372], ["Si", 0.3333, 0.0, 0.4372], ["Si", 0.1667, 0.1667, 0.4372], ["Si", 0.3333, 0.5, 0.4372], ["Si", 0.5, 0.8333, 0.4372], ["Si", 0.5, 0.3333, 0.4372], ["Si", 0.6667, 0.6667, 0.4372], ["Si", 0.8333, 0.0, 0.4372], ["Si", 0.6667, 0.1667, 0.4372], ["Si", 0.8333, 0.5, 0.4372], ["Si", 0.0, 0.8333, 0.4372], ["Si", 0.0, 0.3333, 0.4372], ["C", 1.0, 0.5, 0.4235], ["C", 0.1667, 0.8333, 0.4235], ["C", 0.0, 0.0, 0.4235], ["C", 0.1667, 0.3333, 0.4235], ["C", 0.3333, 0.6667, 0.4235], ["C", 0.3333, 0.1667, 0.4235], ["C", 0.5, 0.5, 0.4235], ["C", 0.6667, 0.8333, 0.4235], ["C", 0.5, 1.0, 0.4235], ["C", 0.6667, 0.3333, 0.4235], ["C", 0.8333, 0.6667, 0.4235], ["C", 0.8333, 0.1667, 0.4235], ["Si", 1.0, 0.5, 0.3818], ["Si", 0.1667, 0.8333, 0.3818], ["Si", 0.0, 0.0, 0.3818], ["Si", 0.1667, 0.3333, 0.3818], ["Si", 0.3333, 0.6667, 0.3818], ["Si", 0.3333, 0.1667, 0.3818], ["Si", 0.5, 0.5, 0.3818], ["Si", 0.6667, 0.8333, 0.3818], ["Si", 0.5, 1.0, 0.3818], ["Si", 0.6667, 0.3333, 0.3818], ["Si", 0.8333, 0.6667, 0.3818], ["Si", 0.8333, 0.1667, 0.3818], ["C", 0.1667, 0.6667, 0.3679], ["C", 0.3333, 0.0, 0.3679], ["C", 0.1667, 0.1667, 0.3679], ["C", 0.3333, 0.5, 0.3679], ["C", 0.5, 0.8333, 0.3679], ["C", 0.5, 0.3333, 0.3679], ["C", 0.6667, 0.6667, 0.3679], ["C", 0.8333, 0.0, 0.3679], ["C", 0.6667, 0.1667, 0.3679], ["C", 0.8333, 0.5, 0.3679], ["C", 0.0, 0.8333, 0.3679], ["C", 0.0, 0.3333, 0.3679], ["H", 0.1667, 0.6667, 0.3443], ["H", 0.3333, 0.0, 0.3443], ["H", 0.1667, 0.1667, 0.3443], ["H", 0.3333, 0.5, 0.3443], ["H", 0.5, 0.8333, 0.3443], ["H", 0.5, 0.3333, 0.3443], ["H", 0.6667, 0.6667, 0.3443], ["H", 0.8333, 0.0, 0.3443], ["H", 0.6667, 0.1667, 0.3443], ["H", 0.8333, 0.5, 0.3443], ["H", 0.0, 0.8333, 0.3443], ["H", 0.0, 0.3333, 0.3443], ["Si", 0.9922, 0.4926, 0.0003], ["Si", 0.166, 0.8335, 0.0028], ["Si", 0.0018, 0.9998, 0.0023], ["Si", 0.1662, 0.3385, 0.9987], ["Si", 0.3318, 0.6656, 0.0005], ["Si", 0.3312, 0.1677, 0.0009], ["Si", 0.5026, 0.4992, 0.9985], ["Si", 0.6767, 0.8304, 0.9993], ["Si", 0.4971, 0.998, 0.9988], ["Si", 0.661, 0.328, 0.0001], ["Si", 0.8405, 0.6613, 0.9978], ["Si", 0.8298, 0.1587, 0.0004], ["C", 0.1627, 0.6625, 0.014], ["C", 0.3341, 0.0008, 0.0143], ["C", 0.1664, 0.1699, 0.0139], ["C", 0.3349, 0.5008, 0.0131], ["C", 0.5038, 0.8326, 0.0117], ["C", 0.498, 0.3314, 0.0139], ["C", 0.6709, 0.6632, 0.013], ["C", 0.8347, 0.9972, 0.015], ["C", 0.6639, 0.1628, 0.0131], ["C", 0.8294, 0.4937, 0.0139], ["C", 0.9992, 0.8314, 0.0144], ["C", 0.9967, 0.3294, 0.0134], ["Si", 0.1653, 0.6651, 0.0557], ["Si", 0.3341, 0.0008, 0.0557], ["Si", 0.1667, 0.168, 0.0556], ["Si", 0.3338, 0.5001, 0.055], ["Si", 0.5012, 0.8332, 0.0547], ["Si", 0.4996, 0.3331, 0.0554], ["Si", 0.6677, 0.6659, 0.0548], ["Si", 0.8334, 0.9992, 0.056], ["Si", 0.6658, 0.1658, 0.0552], ["Si", 0.8322, 0.4988, 0.0554], ["Si", 0.9989, 0.8324, 0.0558], ["Si", 0.9994, 0.3325, 0.0552], ["C", 0.1667, 0.5, 0.0692], ["C", 0.3333, 0.8333, 0.0692], ["C", 0.1667, 1.0, 0.0692], ["C", 0.3333, 0.3333, 0.0692], ["C", 0.5, 0.6667, 0.0692], ["C", 0.5, 0.1667, 0.0692], ["C", 0.6667, 0.5, 0.0692], ["C", 0.8333, 0.8333, 0.0692], ["C", 0.6667, 1.0, 0.0692], ["C", 0.8333, 0.3333, 0.0692], ["C", 0.0, 0.6667, 0.0692], ["C", 0.0, 0.1667, 0.0692], ["Si", 0.1667, 0.5, 0.1109], ["Si", 0.3333, 0.8333, 0.1109], ["Si", 0.1667, 1.0, 0.1109], ["Si", 0.3333, 0.3333, 0.1109], ["Si", 0.5, 0.6667, 0.1109], ["Si", 0.5, 0.1667, 0.1109], ["Si", 0.6667, 0.5, 0.1109], ["Si", 0.8333, 0.8333, 0.1109], ["Si", 0.6667, 1.0, 0.1109], ["Si", 0.8333, 0.3333, 0.1109], ["Si", 0.0, 0.6667, 0.1109], ["Si", 0.0, 0.1667, 0.1109], ["C", 0.1667, 0.6667, 0.1248], ["C", 0.3333, 0.0, 0.1248], ["C", 0.1667, 0.1667, 0.1248], ["C", 0.3333, 0.5, 0.1248], ["C", 0.5, 0.8333, 0.1248], ["C", 0.5, 0.3333, 0.1248], ["C", 0.6667, 0.6667, 0.1248], ["C", 0.8333, 0.0, 0.1248], ["C", 0.6667, 0.1667, 0.1248], ["C", 0.8333, 0.5, 0.1248], ["C", 0.0, 0.8333, 0.1248], ["C", 0.0, 0.3333, 0.1248], ["Si", 0.1667, 0.6667, 0.1664], ["Si", 0.3333, 0.0, 0.1664], ["Si", 0.1667, 0.1667, 0.1664], ["Si", 0.3333, 0.5, 0.1664], ["Si", 0.5, 0.8333, 0.1664], ["Si", 0.5, 0.3333, 0.1664], ["Si", 0.6667, 0.6667, 0.1664], ["Si", 0.8333, 0.0, 0.1664], ["Si", 0.6667, 0.1667, 0.1664], ["Si", 0.8333, 0.5, 0.1664], ["Si", 0.0, 0.8333, 0.1664], ["Si", 0.0, 0.3333, 0.1664], ["C", 1.0, 0.5, 0.1801], ["C", 0.1667, 0.8333, 0.1801], ["C", 0.0, 0.0, 0.1801], ["C", 0.1667, 0.3333, 0.1801], ["C", 0.3333, 0.6667, 0.1801], ["C", 0.3333, 0.1667, 0.1801], ["C", 0.5, 0.5, 0.1801], ["C", 0.6667, 0.8333, 0.1801], ["C", 0.5, 1.0, 0.1801], ["C", 0.6667, 0.3333, 0.1801], ["C", 0.8333, 0.6667, 0.1801], ["C", 0.8333, 0.1667, 0.1801], ["Si", 1.0, 0.5, 0.2218], ["Si", 0.1667, 0.8333, 0.2218], ["Si", 0.0, 0.0, 0.2218], ["Si", 0.1667, 0.3333, 0.2218], ["Si", 0.3333, 0.6667, 0.2218], ["Si", 0.3333, 0.1667, 0.2218], ["Si", 0.5, 0.5, 0.2218], ["Si", 0.6667, 0.8333, 0.2218], ["Si", 0.5, 1.0, 0.2218], ["Si", 0.6667, 0.3333, 0.2218], ["Si", 0.8333, 0.6667, 0.2218], ["Si", 0.8333, 0.1667, 0.2218], ["C", 0.1667, 0.6667, 0.2357], ["C", 0.3333, 0.0, 0.2357], ["C", 0.1667, 0.1667, 0.2357], ["C", 0.3333, 0.5, 0.2357], ["C", 0.5, 0.8333, 0.2357], ["C", 0.5, 0.3333, 0.2357], ["C", 0.6667, 0.6667, 0.2357], ["C", 0.8333, 0.0, 0.2357], ["C", 0.6667, 0.1667, 0.2357], ["C", 0.8333, 0.5, 0.2357], ["C", 0.0, 0.8333, 0.2357], ["C", 0.0, 0.3333, 0.2357], ["H", 0.1667, 0.6667, 0.2593], ["H", 0.3333, 0.0, 0.2593], ["H", 0.1667, 0.1667, 0.2593], ["H", 0.3333, 0.5, 0.2593], ["H", 0.5, 0.8333, 0.2593], ["H", 0.5, 0.3333, 0.2593], ["H", 0.6667, 0.6667, 0.2593], ["H", 0.8333, 0.0, 0.2593], ["H", 0.6667, 0.1667, 0.2593], ["H", 0.8333, 0.5, 0.2593], ["H", 0.0, 0.8333, 0.2593], ["H", 0.0, 0.3333, 0.2593], ["Be", 0.0241, 0.6528, 0.7725], ["Be", 0.738, 0.6105, 0.8221], ["O", 0.8591, 0.7507, 0.9106], ["O", 0.6966, 0.8318, 0.6392], ["O", 0.068, 0.171, 0.8314], ["O", 0.8601, 0.2905, 0.79], ["Al", 0.1991, 0.5317, 0.7382], ["Al", 0.3356, 0.1115, 0.7213], ["O", 0.1101, 0.3492, 0.7533], ["Al", 0.0966, 0.9343, 0.7491], ["N", 0.3723, 0.1774, 0.819], ["O", 0.3065, 0.9449, 0.8691], ["O", 0.6083, 0.2834, 0.7594], ["O", 0.1836, 0.5092, 0.6994], ["O", 0.4491, 0.1648, 0.9158], ["O", 0.8688, 0.5244, 0.7683], ["O", 0.5362, 0.3972, 0.6856], ["O", 0.8905, 0.0227, 0.7079], ["O", 0.8223, 0.1767, 0.7432], ["O", 0.0378, 0.5829, 0.8093], ["O", 0.128, 0.1037, 0.7708], ["O", 0.0825, 0.4223, 0.9145], ["O", 0.9243, 0.9248, 0.8654], ["Al", 0.8167, 0.1358, 0.7054], ["Be", 0.4401, 0.5226, 0.932], ["O", 0.9062, 0.8217, 0.7359], ["Al", 0.2829, 0.057, 0.8957], ["O", 0.3418, 0.8129, 0.6867], ["Be", 0.3529, 0.5287, 0.7862], ["Al", 0.2377, 0.2836, 0.7565], ["O", 0.7504, 0.2406, 0.9205], ["Be", 0.1594, 0.3105, 0.9304], ["O", 0.3687, 0.2876, 0.7328], ["O", 0.6293, 0.4873, 0.8029], ["Be", 0.5215, 0.3974, 0.7188], ["O", 0.1141, 0.9597, 0.8261], ["O", 0.5614, 0.6667, 0.9186], ["Al", 0.3343, 0.5814, 0.8503], ["O", 0.0023, 0.1626, 0.9217], ["O", 0.4733, 0.987, 0.9621], ["Al", 0.1487, 0.5544, 0.9426], ["Al", 0.3017, 0.9937, 0.831], ["N", 0.3341, 0.1944, 0.6434], ["Al", 0.1892, 0.1435, 0.8082], ["O", 0.7671, 0.9412, 0.9094], ["O", 0.6483, 0.3193, 0.9635], ["Be", 0.6041, 0.9499, 0.7373], ["Al", 0.6836, 0.4661, 0.766], ["O", 0.3171, 0.6694, 0.6407], ["Al", 0.8393, 0.3272, 0.6538], ["O", 0.469, 0.6228, 0.6951], ["Be", 0.0481, 0.2815, 0.8498], ["Al", 0.4556, 0.3683, 0.8181], ["O", 0.9129, 0.303, 0.6873], ["Al", 0.6965, 0.6585, 0.9435], ["O", 0.0134, 0.0076, 0.9652], ["Al", 0.7859, 0.5794, 0.8912], ["N", 0.859, 0.6517, 0.9598], ["Be", 0.8128, 0.8897, 0.7277], ["O", 0.7619, 0.6242, 0.8562], ["Al", 0.9905, 0.6647, 0.6573], ["O", 0.3765, 0.5746, 0.7528], ["Be", 0.3014, 0.8211, 0.9503], ["O", 0.3306, 0.6119, 0.8113], ["Al", 0.4688, 0.3239, 0.9379], ["Be", 0.4633, 0.2492, 0.6672], ["O", 0.215, 0.1461, 0.8739], ["O", 0.8305, 0.1762, 0.638], ["O", 0.3255, 0.8812, 0.8047], ["N", 0.3312, 0.3666, 0.9167], ["Al", 0.8228, 0.6639, 0.7132], ["O", 0.7216, 0.8345, 0.9636], ["Al", 0.3129, 0.7928, 0.8866], ["Al", 0.0398, 0.772, 0.9348], ["O", 0.8161, 0.1269, 0.9653], ["N", 0.6422, 0.5493, 0.735], ["O", 0.8429, 0.7687, 0.8136], ["Al", 0.2218, 0.6887, 0.8007], ["Be", 0.0002, 0.8391, 0.805], ["O", 0.1286, 0.2323, 0.6886], ["Al", 0.3321, 0.6469, 0.6789], ["O", 0.3107, 0.6749, 0.9641], ["O", 0.9804, 0.4852, 0.9629], ["Be", 0.9477, 0.2696, 0.7641], ["O", 0.8559, 0.6911, 0.6384], ["Al", 0.3056, 0.3394, 0.877], ["O", 0.1698, 0.6463, 0.7613], ["Al", 0.1668, 0.1886, 0.6524], ["Be", 0.3923, 0.9652, 0.7729], ["Be", 0.1667, 0.0485, 0.9507], ["O", 0.4993, 0.9308, 0.9085], ["O", 0.059, 0.8087, 0.7777], ["O", 0.1929, 0.6418, 0.8619], ["Be", 0.8678, 0.8877, 0.8961], ["O", 0.6827, 0.3308, 0.6414], ["Be", 0.0516, 0.0845, 0.7028], ["Al", 0.4884, 0.9958, 0.6806], ["O", 0.3173, 0.1708, 0.9641], ["Al", 0.7979, 0.4315, 0.938], ["O", 0.6538, 0.8354, 0.739], ["O", 0.0137, 0.016, 0.6406], ["O", 0.4495, 0.7364, 0.8727], ["Al", 0.5642, 0.0966, 0.9289], ["N", 0.1937, 0.7283, 0.9211], ["O", 0.1564, 0.8038, 0.6406], ["O", 0.504, 0.5282, 0.638], ["Al", 0.5424, 0.65, 0.7319], ["O", 0.1745, 0.8453, 0.9667], ["N", 0.4699, 0.9755, 0.6421], ["Be", 0.07, 0.0494, 0.8532], ["O", 0.1668, 0.3684, 0.9632], ["O", 0.6277, 0.0218, 0.7052], ["O", 0.1418, 0.9647, 0.9216], ["Al", 0.694, 0.1886, 0.7668], ["Al", 0.8636, 0.016, 0.9454], ["O", 0.2991, 0.9898, 0.7504], ["O", 0.9805, 0.5032, 0.64], ["O", 0.3252, 0.372, 0.791], ["Al", 0.5774, 0.8211, 0.9021], ["Al", 0.05, 0.4943, 0.8807], ["O", 0.9326, 0.2998, 0.8685], ["O", 0.1922, 0.4074, 0.8629], ["Be", 0.8, 0.7952, 0.6541], ["O", 0.1469, 0.0262, 0.714], ["N", 0.5191, 0.4997, 0.9613], ["O", 0.1533, 0.3392, 0.6393], ["Be", 0.8514, 0.7904, 0.847], ["O", 0.5518, 0.003, 0.7646], ["O", 0.4496, 0.1311, 0.6926], ["O", 0.9444, 0.6316, 0.6939], ["Al", 0.9092, 0.2459, 0.9065], ["Be", 0.9147, 0.4531, 0.7937], ["O", 0.6596, 0.4634, 0.9176], ["O", 0.4331, 0.4592, 0.8493], ["Be", 0.3172, 0.8276, 0.6504], ["Al", 0.5704, 0.5663, 0.6724], ["O", 0.7421, 0.7145, 0.6845], ["Be", 0.0849, 0.3514, 0.684], ["O", 0.9109, 0.5215, 0.8996]]}, "definitions": "The barrier for holes is the channel's valence edge less the insulator's, and that for electrons is the insulator's conduction edge less the channel's. By our own rule, the glass's valence edge passes over one filled level for every 20 anions, which in oxides usually puts it 0.2 to 0.7 eV under the highest, and with nitrogen can put it further. Its conduction edge passes over up to as many empty levels that are spread over fewer than ten atoms.", "run_times": ["r²SCAN and HSE06 on the channel's crystal (8 atoms): 8 s on 16 vCPUs (Intel Xeon).", "melt, quench and vibrations of the glass with PET-MAD, 6 runs (134 atoms): 3,129 to 3,821 s each on 4 vCPUs (AMD EPYC).", "r²SCAN relaxation of the glass in the DFT code, 6 runs (134 atoms): 123 to 584 s each on 16 vCPUs (Intel Xeon).", "levels of the glass in the DFT code, once with HSE06 and twice with dielectric-dependent PBE0, 6 runs (134 atoms): 179 to 458 s each on 16 vCPUs (Intel Xeon).", "melt and quench of the insulator on the channel with PET-MAD, 10 runs (307 atoms): 661 to 3,464 s each on 16 vCPUs (AMD EPYC, Intel Xeon).", "r²SCAN relaxation of the stack in the DFT code, 10 runs (403 atoms): 183 to 529 s each on 16 vCPUs (Intel Xeon)."]}